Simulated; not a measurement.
{"formula": "AuSn3Te2", "space_group": "I4/mmm", "property": "Bader charges", "method": {"name": "r²SCAN+rVV10, with Bader's analysis of the density", "program": "our DFT code", "known_error": "In our tests on over 100 crystals, our DFT code's and VASP's mean charges of an element differed by 0.01 e in the median, and by about 0.3 e at most, in perchlorates, where our DFT code's match a calculation with all the electrons."}, "notes": ["Sites are numbered by element in the order of the structure's list, and are given only where an element's atoms differ by 0.05 e or more.", "A Bader charge is not an oxidation state: in a salt it's usually smaller, and in an alloy it also counts how the atoms share the space.", "Our own script averages the atoms' charges, and gives any maximum of the density on a bond between two like atoms of a non-metal or metalloid to those atoms.", "Electrons between the atoms, as in an electride, count as an atom's unless the density has a maximum there.", "The values leave out spin–orbit coupling."], "values": {"mean_charges_e": {"Au": -0.76, "Sn": 0.68, "Te": -0.63}, "charges_of_unlike_sites_e": {"Sn1": 0.62, "Sn2": 0.7}, "mean_basin_volumes_Å3": {"Au": 28.6, "Sn": 23.8, "Te": 33.9}}, "structure": {"cell": {"a": 4.289, "c": 18.23}, "sites": [["Au", "2a", 0, 0, 0], ["Sn", "2b", 0, 0, 0.5], ["Sn", "4e", 0, 0, 0.1514], ["Te", "4e", 0, 0, 0.3264]], "relaxed_in": "r²SCAN+rVV10", "starting_structure": "a calculated one from the Alexandria database"}, "ground_state": {"method": "r²SCAN+rVV10", "program": "our DFT code", "energy_above_hull_meV_per_atom": 77, "magnetic_order": "none"}, "run_times": {"this_property": ["Our DFT code, r²SCAN+rVV10 single point with Bader charges (6 atoms, 512 k-points): 21 s on 4 vCPUs (AMD EPYC)."]}}